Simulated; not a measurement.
{"formula": "Na2YbMoO4(PO4)", "space_group": "Ibca", "property": "magnetic ground state among collinear orders", "method": {"name": "r²SCAN", "program": "dft", "known_error": "On compounds of Ce, Yb and the actinides in our tests, it told rightly whether a magnet has a net moment or is an antiferromagnet in 29 of 41, and gave moments to 30 of 43 that have no magnetic order. Its competing phases and elements may have used any of our builds. Put on one zero, their energies agreed within 0.13 meV per atom in nine of ten, but about one magnetic run in fifty ended in another state."}, "notes": ["The moments are spins alone, and a site's is that within a sphere whose radius is about 0.4 of its atom's shortest bond.", "The values with spin–orbit coupling rest on a further run, with no atom moved and the spins started along c. All the others leave it out.", "r²SCAN binds trivalent Yb too weakly, by about 0.6 eV for each Yb atom beyond its usual error, and divalent YbCl₂ by 0.4, in our tests against measurement. It also puts Yb's filled 4f levels too high, which narrows the gap of a compound of divalent Yb or closes it.", "Beside the open 4f shell of trivalent Ce, Eu or Yb, the gap in r²SCAN usually opens at the 4f levels, and was 4 to 8 times too narrow in our tests on five oxides.", "With spin–orbit coupling a gap in r²SCAN is usually too narrow, so it needn't be nearer the real one than the gap without."], "caution": "Some of these results are doubtful; see the notes after them.", "values": {"magnetic_order": "ferromagnetic", "kind_of_order_is_decided_in_this_method": false, "net_moment_μB_per_formula_unit": 1.0, "magnetisation_T": 0.064, "site_moments_μB": {"Yb": 0.95}, "with_spin_orbit": {"sizes_of_spin_moments_μB": {"Yb": 0.88}, "net_spin_moment_μB_per_formula_unit": 0.92}, "without_it_on_the_same_k_points": {"sizes_of_spin_moments_μB": {"Yb": 0.95}, "net_spin_moment_μB_per_formula_unit": 1.0}, "list_of_orders": [{"order": "parallel spins", "energy_meV_per_magnetic_atom": 0}, {"order": "spins opposed in none of the Yb–Yb pairs at 3.81 Å, none at 5.47 Å and all at 9.12 Å", "energy_meV_per_magnetic_atom": 0.0}, {"order": "spins opposed in half of the Yb–Yb pairs at 3.81 Å, half at 5.47 Å and half at 9.12 Å", "energy_meV_per_magnetic_atom": 0.0}, {"order": "spins opposed in none of the Yb–Yb pairs at 3.81 Å, all at 5.47 Å and none at 9.12 Å", "energy_meV_per_magnetic_atom": 0.1}, {"order": "spins opposed in all of the Yb–Yb pairs at 3.81 Å, all at 5.47 Å and all at 9.12 Å", "energy_meV_per_magnetic_atom": 0.1}]}, "structure": {"cell": {"a": 6.806, "b": 12.002, "c": 17.918}, "sites": [["Na", "16f", 0.0085, 0.0577, 0.1535], ["Yb", "8d", 0.25, 0.3217, 0], ["Mo", "8e", 0, 0.25, 0.3231], ["P", "8d", 0.25, 0.0686, 0], ["O", "16f", 0.0422, 0.1302, 0.7694], ["O", "16f", 0.0737, 0.1487, 0.0079], ["O", "16f", 0.2116, 0.2256, 0.3797], ["O", "16f", 0.2375, 0.0078, 0.5684]], "relaxed_in": "r²SCAN", "starting_structure": "a calculated one from the Materials Project"}, "ground_state": {"method": "r²SCAN", "program": "dft", "energy_above_hull_meV_per_atom": 14}, "notes_on_the_results": {"notes": ["By their coarse meshes of k-points, the list's energies can be several meV off.", "The lowest orders that were compared lie within 1 meV per magnetic atom of each other, so in this method the crystal would order only below about 10 K, if at all, unless other pairs of spins couple more strongly.", "The magnetic order is undecided, since the lowest states are too close to rank with confidence. One of them has opposed spins and no net moment, and the values are for another.", "This is the lowest state found from 15 collinear starts. The list's distances and energies, per Yb, are from rougher runs with fewer k-points, on the structure relaxed from parallel spins. In the rougher runs, an opposed order at +0.1 meV per Yb has a gap in r²SCAN that is 0.05 eV wider than parallel spins'. The list leaves out further states, from +0.1 up.", "The ground state's band edges weren't searched for again with spin–orbit coupling, so its gap with that may be too wide."]}}